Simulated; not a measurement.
{"material": "anatase TiO₂ with 1 In for Ti and 1 Cl for O in 16 formula units, in the lowest arrangement found, stress-free", "wanted": "its permittivity, soft modes and gap, as a capacitor's dielectric", "series": ["anatase TiO₂ with 1 M for Ti and 1 Cl for O in 16 formula units, in the lowest arrangement found, stress-free: M changes", "anatase TiO₂ with n times 1 In for Ti and 1 Cl for O, in the lowest arrangement found, stress-free: the share changes", "anatase TiO₂ with 1 In for Ti in 16 formula units, made neutral, in the lowest arrangement found, stress-free: what makes it neutral changes"], "method": "Plane-wave PAW DFT in VASP 6.6.1 (a patched build, r10), at 0 K and without spin, in a neutral periodic cell, Ti₁₅InO₃₁Cl. It has a cutoff of 600 eV, mostly the GW potentials, a correction for Pulay stress, and 4 k-points, moved a quarter of a step off Γ. The learned potential PET-MAD relaxed all 9 distinct arrangements of the added and missing atoms. It then searched for distortions from 196 shaken starts, and PBEsol relaxed its lowest 6 minima and went on from the lowest. The arrangements had two searches, of which the second and longer favoured symmetric ones, and replaced the first only if PBEsol put it 3 meV per formula unit lower. Each functional relaxed the atoms and the lattice itself, and went on downhill wherever a vibration at Γ was unstable, alone or with a strain, whose stiffness was taken from the learned potential. So only distortions with this cell's period were tried. Force constants are by central differences: along all 141 directions in PBEsol, and along the soft and polar ones (26 in r²SCAN+rVV10 and 35 in the LDA) in the others, with PBEsol's between the rest. Optical permittivities and Born charges are by perturbation theory, which VASP doesn't have for meta-GGAs. So each permittivity that is labelled r²SCAN+rVV10 has that functional's structure and forces, but PBEsol's optical part and Born charges on that structure. For fields of 1 MV/cm, the atoms are relaxed at fixed strain under the field's forces on their zero-field Born charges, with the symmetry that the field leaves. Gaps are on a finer mesh through Γ. A hybrid's is for the r²SCAN+rVV10 structure, as PBEsol's gap there plus the hybrid's change from it on a coarse mesh. The dielectric-dependent hybrid is PBE0 with its share of exact exchange set to 1 over PBEsol's mean optical permittivity there.", "definitions": "Permittivities are relative and at fixed strain, for one domain with classical ions at 0 K, and have no part from moving walls, hopping defects or carriers. a, b and c are the conventional axes of the ideal anatase structure, as this cell deforms them. Where it shears them, values along a, b and c are along the three perpendicular directions that lie nearest to them. A mean is a third of the trace. A numerical range is for every force constant being 0.1 eV/Å² stiffer or softer, and a permittivity is given as over a value where a direction that carries a dipole is too flat to resolve. The permittivity between two fields is the change in electric displacement over the change in field, each applied to the relaxed cell. An axis's soft mode is the lowest transverse vibration that gives at least a tenth of the ions' permittivity along it, or else the one that gives most. Where several give about a tenth, a slight change in the forces can change which that is. A negative frequency is an imaginary one. A polar distortion is one that allows a polarisation which the ions on their ideal sites wouldn't, and may be only a dopant's off-centring. Shifts are from the nearest ideal sites, less the anions' mean shift. Their polarisation has no part from the electrons, and includes that of the atoms that move around a dopant or vacancy, which isn't ferroelectricity. Space groups hold within 0.012 Å, and coordinations are Hoppe's effective ones. A cell's framework is the bonds of the cations on Ti's sites, up to 1.3 times each one's mean length. The cell counts as its phase while it keeps most of the ideal framework's bonds, gains few others, and keeps roughly its shape, so it may be tilted, distorted, or rebuilt around a dopant.", "known_errors": ["Against measurements, where the first method is judged by marks that were set beforehand. In these checks alone, a cell with any polar distortion counts as having a 1/ε of 0, since none of the measured crystals is ferroelectric.", "1/ε of rutile, anatase, SnO₂ and GeO₂ at room temperature, in r²SCAN+rVV10, PBEsol and the LDA: 7 values are off by a mean 27%, 31% and 21%, or with signs −23%, −31% and −19% (mark 20%). That misses.", "1/ε of rutile, titanates and BaZrO₃ under 50 K, in r²SCAN+rVV10, PBEsol and the LDA: 6 values are off by a mean 32%, 49% and 31%, or with signs −27%, −49% and −2.7% (mark 20%). That misses.", "1/ε between undoped oxides or their axes, in r²SCAN+rVV10, PBEsol and the LDA: 20 changes are off by 23%, 24% and 26% of their mean size (mark 50%); the sign is right in 20, 20 and 20 of 20 (mark 80%). That passes. Scored again afterwards, with each polar cell's own permittivity: 20 changes are off by 24%, 26% and 26% of their mean size; the sign is right in 20, 19 and 20 of 20.", "1/ε with doping or alloying, in rutile, perovskites and MgO, where Al in rutile has only a sign, in r²SCAN+rVV10, PBEsol and the LDA: 7 changes are off by 132%, 122% and 136% of their mean size (mark 50%); the sign is right in 8, 5 and 7 of 10 (mark 80%). That misses. Scored again afterwards, with each polar cell's own permittivity: 7 changes are off by 62%, 72% and 63% of their mean size; the sign is right in 8, 6 and 7 of 10.", "SrTiO₃'s permittivity between ±1 MV/cm at room temperature, from a fit that is probably extrapolated, and which of two directions in rutile a field lowers more, in r²SCAN+rVV10, PBEsol and the LDA: 1 value is off by 39%, 54% and 17%, or with signs 39%, 54% and 17% (mark 30%); the sign is right in 1, 1 and 1 of 1 (mark 100%). That misses.", "Undoped oxides' soft modes at room temperature, in r²SCAN+rVV10, PBEsol and the LDA: 11 values are off by a mean 17%, 27% and 15%, or with signs −14%, −27% and −9% (mark 15%). That misses.", "Undoped oxides' lattice constants at room temperature, in r²SCAN+rVV10, PBEsol and the LDA: 12 values are off by a mean 0.2%, 0.3% and 1.2%, or with signs −0.2%, −0.3% and −1.2% (mark 0.5%). That passes.", "Undoped oxides' optical permittivity, which for the first method is PBEsol's on its structure, in r²SCAN+rVV10, PBEsol and the LDA: 7 values are off by a mean 15%, 16% and 15%, or with signs 15%, 16% and 15% (mark 10%). That misses.", "Undoped oxides' gaps, mostly optical ones, in HSE06, the dielectric-dependent hybrid, r²SCAN+rVV10, PBEsol and the LDA: 18 values are off by a mean 8%, 6%, 29%, 42% and 40%, or with signs −2.6%, 3.0%, −29%, −42% and −40% (mark 10%); 11 changes are off by 38%, 20%, 38%, 48% and 43% of their mean size (mark 50%); the sign is right in 10, 11, 10, 9 and 10 of 11 (mark 80%). That passes.", "A ferroelectric cell's permittivity is that of one frozen domain. So a dopant or strain that makes it more polar can lower it here, and yet raise it at room temperature, by bringing the Curie point nearer. No such permittivity has a check against measurements.", "A finer k-mesh moved a soft mode's force constant by up to 0.1 eV/Å² in rutile, anatase and SrTiO₃, which is about 3% of a permittivity of 100, and 30% of one of 1,000. Equivalent axes can differ by as much. Four cases were repeated whole on finer meshes, which moved their gaps by under 1%.", "In the first 63 repeats in Quantum ESPRESSO, with other potentials, PBEsol's 1/ε differed by a median 3%. Soft crystals differed more: KTaO₃'s permittivity was about 330 here and 2,500 there, and BaO's 109 and 75.", "A doped cell is one arrangement, and not an average over them. So the arrangement, and the cell's shape, can decide the sign of a change, and of a trend with the share.", "The learned potential slightly favours polar forms. Of the first 135 cells that were searched again from another seed, two ended lower, by 1 and 4 meV per formula unit. "], "doubts": ["Some of these results are doubtful; see the notes after them."], "static_permittivity_along_a_b_c": {"r²SCAN+rVV10": [91.6, 77.3, 26.4], "PBEsol": [113, 61.4, 28.1], "LDA": [69.8, 78.7, 25.4]}, "mean_static_permittivity": {"r²SCAN+rVV10": 65.1, "PBEsol": 67.6, "LDA": 58.0}, "principal_static_permittivities": {"r²SCAN+rVV10": [25.3, 78.4, 91.6], "PBEsol": [26.6, 62.9, 113], "LDA": [25.2, 69.8, 78.9]}, "optical_permittivity_along_a_b_c": {"PBEsol on the r²SCAN+rVV10 structure": [6.42, 6.75, 6.12], "PBEsol": [6.4, 6.67, 6.1], "LDA": [6.5, 6.81, 6.14]}, "along a (the most polarisable axis in PBEsol)": {"static_permittivity's_numerical_range": {"r²SCAN+rVV10": [86.7, 98.8], "PBEsol": [104, 128], "LDA": [67.3, 73.2]}, "permittivity_between_fields_of_±1_MV_per_cm": {"r²SCAN+rVV10": 81.9, "PBEsol": 90.3, "LDA": 67.5}, "polarisation_gained_in_each_field_uC_per_cm2": {"r²SCAN+rVV10": [7.16, 7.16], "PBEsol": [7.9, 7.9], "LDA": [5.89, 5.89]}, "energy_stored_in_each_field_J_per_cm3": {"r²SCAN+rVV10": [3.38, 3.38], "PBEsol": [3.59, 3.59], "LDA": [2.9, 2.9]}}, "soft_mode_along_a_b_c_per_cm": {"r²SCAN+rVV10": [50, 57, 312], "PBEsol": [47, 249, 302], "LDA": [130, 51, 317]}, "its_share_of_the_ions'_permittivity": {"r²SCAN+rVV10": [0.15, 0.26, 0.15], "PBEsol": [0.26, 0.24, 0.28], "LDA": [0.12, 0.27, 0.12]}, "the_cell's_lowest_and_highest_optical_vibration_per_cm": {"PBEsol": [47, 918]}, "gap_eV": {"r²SCAN+rVV10": 2.55, "PBEsol": 2.15, "LDA": 2.12, "HSE06": 3.68, "dielectric-dependent hybrid": 3.54}, "dielectric-dependent_hybrid's_share_of_exact_exchange": 0.155, "space_group": {"r²SCAN+rVV10": "Pm, with a polar distortion", "PBEsol": "Pm, with a polar distortion", "LDA": "Pm, with a polar distortion"}, "a_b_c_A": {"r²SCAN+rVV10": [3.863, 3.767, 9.639], "PBEsol": [3.857, 3.769, 9.661], "LDA": [3.821, 3.734, 9.581]}, "angles_deg": {"r²SCAN+rVV10": [90.1, 90.0, 90.0], "PBEsol": [90.2, 90.0, 90.0], "LDA": [90.2, 90.0, 90.0]}, "volume_per_formula_unit_A3": {"r²SCAN+rVV10": 35.06, "PBEsol": 35.11, "LDA": 34.18}, "mean_polar_shift_of_Ti_along_a_b_c_A": {"r²SCAN+rVV10": [0.0, 0.038, 0.001], "PBEsol": [0.0, 0.045, 0.004], "LDA": [0.0, 0.033, 0.002]}, "polarisation_of_the_ions'_shifts_by_formal_charges_uC_per_cm2": {"r²SCAN+rVV10": 4.8, "PBEsol": 6.0, "LDA": 3.9}, "what_explains_them_in_r²SCAN+rVV10": {"by_element": {"Ti": {"mean_bond_A": 1.946, "shortest_bond_A": 1.779, "coordination": 5.7, "largest_shift_A": 0.27, "mean_PBEsol_born_charge_along_a_b_c_e": [6.04, 6.45, 5.6]}, "In": {"mean_bond_A": 2.108, "shortest_bond_A": 2.047, "coordination": 5.2, "largest_shift_A": 0.07, "mean_PBEsol_born_charge_along_a_b_c_e": [3.93, 3.91, 3.8]}, "O": {"largest_shift_A": 0.36, "mean_PBEsol_born_charge_along_a_b_c_e": [-2.97, -3.23, -2.81]}, "Cl": {"largest_shift_A": 0.8, "mean_PBEsol_born_charge_along_a_b_c_e": [-2.4, -0.46, -0.79]}}, "framework's_bonds": {"ideal": 96, "lost": 0, "new": 0}, "valence_edge": {"over_the_mean_potential_at_the_oxygen_cores_eV": 122.32, "elements'_shares": {"O": 0.94}}, "conduction_edge": {"over_the_mean_potential_at_the_oxygen_cores_eV": 124.87, "elements'_shares": {"Ti": 0.97}}}, "changes": {"from": "anatase TiO₂, stress-free", "1000 over the mean static permittivity": {"r²SCAN+rVV10": -5.6, "PBEsol": -4.5, "LDA": -5.1, "methods_agree_on_the_sign": "yes"}, "the permittivity between fields of ±1 MV/cm along the most polarisable axis": {"r²SCAN+rVV10": 24.6, "PBEsol": 27.7, "LDA": 14.4, "methods_agree_on_the_sign": "yes"}, "the gap, in eV": {"r²SCAN+rVV10": 0.0, "PBEsol": 0.01, "LDA": 0.01, "HSE06": -0.01, "dielectric-dependent hybrid": 0.04, "methods_agree_on_the_sign": "too close to tell"}}, "r²SCAN+rVV10_structure": {"cell_A": [[7.726, 0.0, 0.0], [0.0, 7.533, -0.009], [0.0, -0.012, 9.639]], "fractional_positions": {"Ti": "0.0000 0.0044 0.9940; 0.2462 0.2555 0.4968; 0.0000 0.2491 0.2523; 0.2521 0.0027 0.7550; 0.0000 0.4979 0.9983; 0.2202 0.7613 0.5109; 0.0000 0.7531 0.2443; 0.2452 0.4952 0.7532; 0.5000 0.0086 0.9931; 0.7538 0.2555 0.4968; 0.5000 0.2558 0.2522; 0.7479 0.0027 0.7550; 0.5000 0.5027 0.9872; 0.7798 0.7613 0.5109; 0.7548 0.4952 0.7532", "In": "0.5000 0.7520 0.2439", "O": "0.0000 0.0033 0.2016; 0.2559 0.2488 0.7076; 0.0000 0.2208 0.4553; 0.2480 0.0032 0.9545; 0.2702 0.9991 0.5438; 0.0000 0.2509 0.0417; 0.2481 0.2558 0.2952; 0.0000 0.0082 0.7900; 0.0000 0.4998 0.2069; 0.2361 0.7502 0.7123; 0.0000 0.7952 0.4640; 0.2477 0.4990 0.9538; 0.2036 0.4944 0.5465; 0.0000 0.7512 0.0423; 0.2354 0.7507 0.3071; 0.0000 0.4902 0.7960; 0.5000 0.0170 0.1979; 0.7441 0.2488 0.7076; 0.5000 0.2665 0.4563; 0.7520 0.0032 0.9545; 0.7298 0.9991 0.5438; 0.5000 0.2512 0.0265; 0.7519 0.2558 0.2952; 0.5000 0.9956 0.7894; 0.5000 0.4875 0.1915; 0.7639 0.7502 0.7123; 0.7523 0.4990 0.9538; 0.7964 0.4944 0.5465; 0.5000 0.7513 0.0219; 0.7646 0.7507 0.3071; 0.5000 0.5025 0.7842", "Cl": "0.5000 0.6536 0.4955"}}, "notes_on_the_results": {"doubts": ["In r²SCAN+rVV10, PBEsol and the LDA the cell is polar, so its permittivity may be a frozen ferroelectric's, and far from that at room temperature."]}, "run_times": ["a search with the learned potential PET-MAD (48 atoms): 232 s on 16 vCPUs (AMD EPYC).", "a search with the learned potential PET-MAD (48 atoms): 418 s on 32 vCPUs (AMD EPYC).", "PBEsol relaxation in VASP, 7 runs (48 atoms): 242 to 736 s each on 32 vCPUs (AMD EPYC, Intel Xeon).", "PBEsol forces on displaced atoms in VASP, 7 runs (48 atoms): 1,515 to 3,404 s each on 32 vCPUs (AMD EPYC, Intel Xeon).", "r²SCAN+rVV10 relaxation in VASP, 2 runs (48 atoms): 1,419 to 1,625 s each on 32 vCPUs (AMD EPYC, Intel Xeon).", "PBEsol permittivity and Born charges by perturbation theory in VASP, 2 runs (48 atoms): 1,584 to 6,039 s each on 32 vCPUs (AMD EPYC, Intel Xeon).", "r²SCAN+rVV10 forces on displaced atoms in VASP, 5 runs (48 atoms): 1,328 to 2,570 s each on 32 vCPUs (AMD EPYC).", "r²SCAN+rVV10 relaxation under constant forces in VASP, 2 runs (48 atoms): 916 to 1,706 s each on 32 vCPUs (AMD EPYC, Intel Xeon).", "r²SCAN+rVV10 levels on a fine mesh in VASP (48 atoms): 1,476 s on 32 vCPUs (AMD EPYC).", "PBEsol relaxation under constant forces in VASP (48 atoms): 654 s on 32 vCPUs (AMD EPYC).", "PBEsol levels on a fine mesh in VASP, 2 runs (48 atoms): 749 to 894 s each on 32 vCPUs (AMD EPYC).", "LDA relaxation in VASP (48 atoms): 929 s on 32 vCPUs (AMD EPYC).", "LDA forces on displaced atoms in VASP, 5 runs (48 atoms): 313 to 1,384 s each on 32 vCPUs (AMD EPYC, Intel Xeon).", "LDA permittivity and Born charges by perturbation theory in VASP (48 atoms): 2,502 s on 32 vCPUs (AMD EPYC).", "LDA relaxation under constant forces in VASP (48 atoms): 329 s on 32 vCPUs (AMD EPYC).", "LDA levels on a fine mesh in VASP (48 atoms): 945 s on 32 vCPUs (AMD EPYC).", "HSE06 single point in VASP (48 atoms): 1,327 s on 32 vCPUs (Intel Xeon).", "dielectric-dependent hybrid single point in VASP (48 atoms): 1,769 s on 32 vCPUs (AMD EPYC)."]}